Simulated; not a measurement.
{"formula": "V2MoO8", "space_group": "Cmm2", "property": "electric field gradients and quadrupole couplings", "method": {"name": "r²SCAN+rVV10", "program": "dft", "known_error": "In our tests on 74 crystals, 83 quadrupole couplings of various elements lay typically 10% from the measured ones, and within 25% four times in five, though small ones can be far off."}, "notes": ["The gradients are for atoms at rest. Vzz is the tensor's principal value of largest size. A coupling is the size of eQVzz/h, for the isotope's tabulated quadrupole moment Q (Stone, IAEA, INDC(NDS)-0833, 2021). A site's number counts its element's sites in the structure's order.", "The remaining notes are on the crystal's structure and ground state.", "A real form can lie above another if it is made at high pressure or temperature. DFT can also misrank two forms, as r²SCAN puts rutile above anatase, and hcp Co above bcc.", "The gap in r²SCAN+rVV10 is typically 20 to 30% too narrow, by our tests."], "caution": "Some of these results are doubtful; see the notes after them.", "values": {"sites": {"V": {"Vzz_1e21_V_per_m2": -1.86, "asymmetry": 0.37, "Vzz_axis": "at 60° to its shortest bond (to O)", "isotope": "51V", "quadrupole_coupling_size_MHz": 2.34, "highest_NQR_line_MHz": 0.493}, "Mo": {"Vzz_1e21_V_per_m2": 12.9, "asymmetry": 0.18, "isotope": "95Mo", "quadrupole_coupling_size_MHz": 6.89, "highest_NQR_line_MHz": 2.05}, "O1": {"Vzz_1e21_V_per_m2": 0.49, "asymmetry": 0.26, "isotope": "17O", "quadrupole_coupling_size_MHz": 0.301, "highest_NQR_line_MHz": 0.089}, "O2": {"Vzz_1e21_V_per_m2": -4.54, "asymmetry": 1.0, "isotope": "17O", "quadrupole_coupling_size_MHz": 2.81, "highest_NQR_line_MHz": 0.744}, "O3": {"Vzz_1e21_V_per_m2": -5.6, "asymmetry": 0.35, "isotope": "17O", "quadrupole_coupling_size_MHz": 3.47, "highest_NQR_line_MHz": 1.02}, "O4": {"Vzz_1e21_V_per_m2": 0.82, "asymmetry": 0.33, "isotope": "17O", "quadrupole_coupling_size_MHz": 0.51, "highest_NQR_line_MHz": 0.15}, "O5": {"Vzz_1e21_V_per_m2": -6.55, "asymmetry": 0.66, "isotope": "17O", "quadrupole_coupling_size_MHz": 4.05, "highest_NQR_line_MHz": 1.13}}}, "structure": {"cell": {"a": 3.64, "b": 19.148, "c": 4.061}, "sites": [["V", "4e", 0, 0.1878, 0], ["Mo", "2a", 0, 0, 0.0236], ["O", "2a", 0, 0, 0.6059], ["O", "2b", 0, 0.5, 0.1215], ["O", "4e", 0, 0.0978, 0.0991], ["O", "4e", 0, 0.1869, 0.6099], ["O", "4e", 0, 0.291, 0.0839]], "relaxed_in": "r²SCAN+rVV10", "starting_structure": "a calculated one from the Materials Project"}, "ground_state": {"method": "r²SCAN+rVV10", "program": "dft", "energy_above_hull_meV_per_atom": 44, "magnetic_order": "none"}, "notes_on_the_results": {"notes": ["By Löwdin's projections, V's d orbitals hold 3.20 electrons, and dxy + dx²−y² − (dxz + dyz)/2 − dz² is +0.01, with z along the axis of Vzz. These counts move charge from anions to cations, so they compare only between sites with like neighbours, and to about 0.03 electron. A positive imbalance makes Vzz more positive, but uneven p orbitals, which aren't counted, often outweigh it.", "Where the asymmetry is near 1, Vzz's sign and axis say little.", "The remaining notes are on the crystal's structure and ground state.", "Another structure of this formula, one from the Materials Project in space group Cm, lies 17 meV per atom below the crystal."]}, "run_times": {"this_property": ["r²SCAN+rVV10 single point with electric field gradients (11 atoms, 320 k-points): 19 s on 4 vCPUs (AMD EPYC).", "r²SCAN+rVV10 single point (11 atoms, 320 k-points): 19 s on 4 vCPUs (AMD EPYC).", "Together these used 2.5 vCPU-minutes."]}}